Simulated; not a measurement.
{"formula": "BaEuPBr", "space_group": "R3m", "property": "band gap", "method": {"name": "HSE06, without phonons or spin–orbit coupling", "program": "our DFT code", "known_error": "In our tests on three rock-salt chalcogenides of divalent europium, HSE06's gap was 1 to 1.5 eV narrower than the measured one, and we have no test on its other compounds."}, "notes": ["The least direct gap is taken within one spin.", "With divalent europium this gap depends on the code: VASP's is usually about 0.3 eV narrower than our DFT code's.", "HSE06 with spin–orbit coupling isn't set up here for magnets.", "Coordinates of k are in the reciprocal axes of the conventional cell.", "The remaining notes are on the crystal's structure and ground state.", "r²SCAN can make the volume of a compound of divalent Eu 5% too small."], "caution": "The crystal's structure or ground state is in some doubt; see the notes after the results.", "values": {"band_gap_eV": 1.09, "gap_type": "indirect", "valence_top_at": "Γ", "conduction_bottom_at": "zone-boundary point k = (0, 0.5, 1)", "least_direct_gap_eV": 1.18, "least_direct_gap_at": "zone-boundary point k = (0, 0.5, 1)", "band_gap_with_spin_orbit_eV": null}, "structure": {"cell": {"a": 4.468, "c": 22.509}, "sites": [["Ba", "3a", 0, 0, 0], ["Eu", "3a", 0, 0, 0.477], ["P", "3a", 0, 0, 0.746], ["Br", "3a", 0, 0, 0.2324]], "relaxed_in": "r²SCAN+rVV10", "starting_structure": "a calculated one from the Open Quantum Materials Database"}, "ground_state": {"method": "r²SCAN+rVV10", "program": "our DFT code", "energy_above_hull_meV_per_atom": 23, "band_gap_eV": 0.0, "magnetic_order": "ferromagnetic", "kind_of_order_is_decided_in_this_method": false}, "notes_on_the_results": {"notes": ["Both edges belong to the majority spin.", "The structure was relaxed as a metal's, since r²SCAN+rVV10 leaves it no gap.", "The remaining notes are on the crystal's structure and ground state.", "The magnetic order is undecided, since the lowest states are too close to rank with confidence.", "r²SCAN puts europium's filled 4f states too high, which often closes a gap, and then makes its magnetic order unreliable. In that functional the crystal's electrons nearly fill whole bands, so the real one may well be a semiconductor.", "r²SCAN+rVV10 can choose the wrong magnetic order in a metal."]}, "run_times": {"this_property": ["Our DFT code, HSE06 single point with band energies (4 atoms, 108 k-points, bands at 4 k-points, spin-polarised): 24 s on 16 vCPUs (Intel Xeon)."]}}